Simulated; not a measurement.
{"series": "On surfaces of Al₂O₃ that end in a halide, a metal atom takes 3 CH₃ in exchange for the surface's halide", "what_changes": "the face or the site", "about": "These values are gathered from the members' own records, and the series may have further members that aren't given here. A pair of members is compared in the methods that have both. The methods disagree on it if two put it in opposite orders, each by more than any stated margin, and it's otherwise too close to tell if one is within that margin. Signs are counted likewise. A percentage is null where the mean size is within the margin. Agreement between methods doesn't show that they're right.", "quantities": [{"quantity": "the energy to take up the last ligand from its acid, in eV", "methods_and_checks": ["A model of a step in thermal atomic layer etching. Materials and reagents are varied systematically, so this pair needn't be a known or workable etch. Each value is the energy of its equation's right side less the left, so a large positive one is a very unfavourable step. What isn't in square brackets is a gas. Each gas is the one written molecule, though some would condense or form dimers, as those of Al and Ga do strongly. Plane-wave PAW DFT, with no zero-point terms. Learned potentials proposed the structures, r²SCAN+rVV10 converged them, and any other method is a single point on those. RPBE has no dispersion term, so can put a state that dispersion binds, as it does a large adsorbed molecule, far too high. This sort missed our check against the temperatures at which chlorosilanes and TiCl₄ begin to etch fluoride powders, which tests only an order. Over 17 cases, the energy of an atom's whole removal from one flat face in r²SCAN+rVV10 put 28 of 38 like pairs (74%) in the measured order, where the mark was 75% and chance gives 50%. Those cases rest on seven slabs, and no other ligand or sort of surface was tested. With two or more ligands on the atom, one search alone can miss a far lower form. "], "members": [{"member": "amorphous Al₂O₃ with 7.2 F per nm²", "note": "[Al with 2 CH₃] + CH₄ → [Al with 3 CH₃] + HF. With 2 CH₃, the Al atom has moved 2.7 Å from its site. With 3 CH₃, the Al atom has moved 2.8 Å from its site. By a learned potential, the surface with 3 CH₃ on its Al atom and 3 F fewer is metastable by about 1.4 eV. The whole face can rebuild to a lower form. Its own record lists a doubt.", "r²SCAN+rVV10": 3.09, "HSE06-D3(BJ)": 2.9, "rev-vdW-DF2": 2.94, "RPBE": 3.01, "ωB97M-V": 3.01}, {"member": "fluorinated α-Al₂O₃(0001), with 10.2 F per nm²", "note": "[Al with 2 CH₃] + CH₄ → [Al with 3 CH₃] + HF. It starts from a rebuilt surface, 0.97 eV below the prepared one in r²SCAN+rVV10, in which the Al atom has moved 5.5 Å and has 3 F and 3 O as neighbours. With 2 CH₃, the Al atom has moved 2.2 Å from its place in the rebuilt surface. With 3 CH₃, the Al atom has moved 2.1 Å from its place in the rebuilt surface. By a learned potential, the surface with 3 CH₃ on its Al atom and 3 F fewer is metastable by about 1.8 eV. Its own record lists a doubt.", "r²SCAN+rVV10": 2.4, "HSE06-D3(BJ)": 2.2, "rev-vdW-DF2": 2.28, "RPBE": 2.36, "ωB97M-V": 2.34}, {"member": "fluorinated α-Al₂O₃(0001), with 15.3 F per nm²", "note": "[Al with 2 CH₃] + CH₄ → [Al with 3 CH₃] + HF. Its own record lists a doubt.", "r²SCAN+rVV10": 3.61, "HSE06-D3(BJ)": 3.33, "rev-vdW-DF2": 3.45, "ωB97M-V": 3.48}]}, {"quantity": "the energy for the atom to leave with its ligands, in eV", "methods_and_checks": ["A model of a step in thermal atomic layer etching. Materials and reagents are varied systematically, so this pair needn't be a known or workable etch. Each value is the energy of its equation's right side less the left, so a large positive one is a very unfavourable step. What isn't in square brackets is a gas. Each gas is the one written molecule, though some would condense or form dimers, as those of Al and Ga do strongly. Plane-wave PAW DFT, with no zero-point terms. Learned potentials proposed the structures, r²SCAN+rVV10 converged them, and any other method is a single point on those. RPBE has no dispersion term, so can put a state that dispersion binds, as it does a large adsorbed molecule, far too high. This sort missed our check against the temperatures at which chlorosilanes and TiCl₄ begin to etch fluoride powders, which tests only an order. Over 17 cases, the energy of an atom's whole removal from one flat face in r²SCAN+rVV10 put 28 of 38 like pairs (74%) in the measured order, where the mark was 75% and chance gives 50%. Those cases rest on seven slabs, and no other ligand or sort of surface was tested. With two or more ligands on the atom, one search alone can miss a far lower form. "], "members": [{"member": "amorphous Al₂O₃ with 7.2 F per nm²", "note": "[Al with 3 CH₃] → [vacancy] + Al(CH₃)₃. With 3 CH₃, the Al atom has moved 2.8 Å from its site. By a learned potential, the surface with 3 CH₃ on its Al atom and 3 F fewer is metastable by about 1.4 eV. The whole face can rebuild to a lower form. Its own record lists a doubt.", "r²SCAN+rVV10": 1.96, "HSE06-D3(BJ)": 1.96, "rev-vdW-DF2": 1.61, "RPBE": 0.37, "ωB97M-V": 1.95}, {"member": "fluorinated α-Al₂O₃(0001), with 10.2 F per nm²", "note": "[Al with 3 CH₃] → [vacancy] + Al(CH₃)₃. It starts from a rebuilt surface, 0.97 eV below the prepared one in r²SCAN+rVV10, in which the Al atom has moved 5.5 Å and has 3 F and 3 O as neighbours. With 3 CH₃, the Al atom has moved 2.1 Å from its place in the rebuilt surface. By a learned potential, the surface with 3 CH₃ on its Al atom and 3 F fewer is metastable by about 1.8 eV. Its own record lists a doubt.", "r²SCAN+rVV10": 2.74, "HSE06-D3(BJ)": 2.83, "rev-vdW-DF2": 2.45, "RPBE": 1.41, "ωB97M-V": 2.64}, {"member": "fluorinated α-Al₂O₃(0001), with 15.3 F per nm²", "note": "[Al with 3 CH₃] → [vacancy] + Al(CH₃)₃. Its own record lists a doubt.", "r²SCAN+rVV10": 0.9, "HSE06-D3(BJ)": 1.0, "ωB97M-V": 0.88}]}, {"quantity": "the energy of the whole removal from this site, in eV", "methods_and_checks": ["A model of a step in thermal atomic layer etching. Materials and reagents are varied systematically, so this pair needn't be a known or workable etch. Each value is the energy of its equation's right side less the left, so a large positive one is a very unfavourable step. What isn't in square brackets is a gas. Each gas is the one written molecule, though some would condense or form dimers, as those of Al and Ga do strongly. Plane-wave PAW DFT, with no zero-point terms. Learned potentials proposed the structures, r²SCAN+rVV10 converged them, and any other method is a single point on those. RPBE has no dispersion term, so can put a state that dispersion binds, as it does a large adsorbed molecule, far too high. This sort missed our check against the temperatures at which chlorosilanes and TiCl₄ begin to etch fluoride powders, which tests only an order. Over 17 cases, the energy of an atom's whole removal from one flat face in r²SCAN+rVV10 put 28 of 38 like pairs (74%) in the measured order, where the mark was 75% and chance gives 50%. Those cases rest on seven slabs, and no other ligand or sort of surface was tested. With two or more ligands on the atom, one search alone can miss a far lower form. "], "members": [{"member": "amorphous Al₂O₃ with 7.2 F per nm²", "note": "[surface] + 3 CH₄ → [vacancy] + Al(CH₃)₃ + 3 HF. The whole face can rebuild to a lower form. Its own record lists a doubt.", "r²SCAN+rVV10": 9.29, "HSE06-D3(BJ)": 8.79, "rev-vdW-DF2": 8.49, "RPBE": 7.36, "ωB97M-V": 8.94}, {"member": "fluorinated α-Al₂O₃(0001), with 10.2 F per nm²", "note": "[surface] + 3 CH₄ → [vacancy] + Al(CH₃)₃ + 3 HF. It starts from a rebuilt surface, 0.97 eV below the prepared one in r²SCAN+rVV10, in which the Al atom has moved 5.5 Å and has 3 F and 3 O as neighbours. Its own record lists a doubt.", "r²SCAN+rVV10": 10.43, "HSE06-D3(BJ)": 9.86, "rev-vdW-DF2": 9.62, "RPBE": 8.47, "ωB97M-V": 10.09}, {"member": "fluorinated α-Al₂O₃(0001), with 15.3 F per nm²", "note": "[surface] + 3 CH₄ → [vacancy] + Al(CH₃)₃ + 3 HF. Its own record lists a doubt.", "r²SCAN+rVV10": 10.83, "HSE06-D3(BJ)": 10.18, "rev-vdW-DF2": 9.74, "RPBE": 8.05, "ωB97M-V": 10.45}], "agreement": {"margin": 0.03, "all methods but RPBE": {"on_each_member's_sign": {"agree": 3, "disagree": 0}, "on_each_pair's_order": {"agree": 3, "disagree": 0}}, "all methods": {"on_each_member's_sign": {"agree": 3, "disagree": 0}, "on_each_pair's_order": {"agree": 2, "disagree": 1}}, "HSE06-D3(BJ) against r²SCAN+rVV10": {"on_each_member's_sign": {"agree": 3, "disagree": 0}, "on_each_pair's_order": {"agree": 3, "disagree": 0}, "mean_difference": -0.573, "mean_absolute_difference_as_percent_of_the_mean_size": 5.6, "mean_absolute_difference_in_changes_between_members_as_percent_of_their_mean_size": 9.7}, "rev-vdW-DF2 against r²SCAN+rVV10": {"on_each_member's_sign": {"agree": 3, "disagree": 0}, "on_each_pair's_order": {"agree": 3, "disagree": 0}, "mean_difference": -0.9, "mean_absolute_difference_as_percent_of_the_mean_size": 8.8, "mean_absolute_difference_in_changes_between_members_as_percent_of_their_mean_size": 18.8}, "ωB97M-V against r²SCAN+rVV10": {"on_each_member's_sign": {"agree": 3, "disagree": 0}, "on_each_pair's_order": {"agree": 3, "disagree": 0}, "mean_difference": -0.357, "mean_absolute_difference_as_percent_of_the_mean_size": 3.5, "mean_absolute_difference_in_changes_between_members_as_percent_of_their_mean_size": 2.6}, "RPBE against r²SCAN+rVV10": {"on_each_member's_sign": {"agree": 3, "disagree": 0}, "on_each_pair's_order": {"agree": 2, "disagree": 1}, "mean_difference": -2.22, "mean_absolute_difference_as_percent_of_the_mean_size": 21.8, "mean_absolute_difference_in_changes_between_members_as_percent_of_their_mean_size": 55.2}}}, {"quantity": "the energy to take up the last ligand from another reagent, in eV", "methods_and_checks": ["A model of a step in thermal atomic layer etching. Materials and reagents are varied systematically, so this pair needn't be a known or workable etch. Each value is the energy of its equation's right side less the left, so a large positive one is a very unfavourable step. What isn't in square brackets is a gas. Each gas is the one written molecule, though some would condense or form dimers, as those of Al and Ga do strongly. Plane-wave PAW DFT, with no zero-point terms. Learned potentials proposed the structures, r²SCAN+rVV10 converged them, and any other method is a single point on those. RPBE has no dispersion term, so can put a state that dispersion binds, as it does a large adsorbed molecule, far too high. This sort missed our check against the temperatures at which chlorosilanes and TiCl₄ begin to etch fluoride powders, which tests only an order. Over 17 cases, the energy of an atom's whole removal from one flat face in r²SCAN+rVV10 put 28 of 38 like pairs (74%) in the measured order, where the mark was 75% and chance gives 50%. Those cases rest on seven slabs, and no other ligand or sort of surface was tested. With two or more ligands on the atom, one search alone can miss a far lower form. "], "members": [{"member": "amorphous Al₂O₃ with 7.2 F per nm²", "note": "[Al with 2 CH₃] + Al(CH₃)₃ → [Al with 3 CH₃] + AlF(CH₃)₂. With 2 CH₃, the Al atom has moved 2.7 Å from its site. With 3 CH₃, the Al atom has moved 2.8 Å from its site. By a learned potential, the surface with 3 CH₃ on its Al atom and 3 F fewer is metastable by about 1.4 eV. The whole face can rebuild to a lower form. Its own record lists a doubt.", "r²SCAN+rVV10": 0.92, "HSE06-D3(BJ)": 0.86, "rev-vdW-DF2": 0.83, "RPBE": 0.95, "ωB97M-V": 0.9}, {"member": "fluorinated α-Al₂O₃(0001), with 10.2 F per nm²", "note": "[Al with 2 CH₃] + Al(CH₃)₃ → [Al with 3 CH₃] + AlF(CH₃)₂. It starts from a rebuilt surface, 0.97 eV below the prepared one in r²SCAN+rVV10, in which the Al atom has moved 5.5 Å and has 3 F and 3 O as neighbours. With 2 CH₃, the Al atom has moved 2.2 Å from its place in the rebuilt surface. With 3 CH₃, the Al atom has moved 2.1 Å from its place in the rebuilt surface. By a learned potential, the surface with 3 CH₃ on its Al atom and 3 F fewer is metastable by about 1.8 eV. Its own record lists a doubt.", "r²SCAN+rVV10": 0.23, "HSE06-D3(BJ)": 0.16, "rev-vdW-DF2": 0.17, "RPBE": 0.3, "ωB97M-V": 0.23}, {"member": "fluorinated α-Al₂O₃(0001), with 15.3 F per nm²", "note": "[Al with 2 CH₃] + Al(CH₃)₃ → [Al with 3 CH₃] + AlF(CH₃)₂. Its own record lists a doubt.", "r²SCAN+rVV10": 1.44, "HSE06-D3(BJ)": 1.29, "ωB97M-V": 1.37}]}, {"quantity": "the energy of the whole removal from this site by that reagent, in eV", "methods_and_checks": ["A model of a step in thermal atomic layer etching. Materials and reagents are varied systematically, so this pair needn't be a known or workable etch. Each value is the energy of its equation's right side less the left, so a large positive one is a very unfavourable step. What isn't in square brackets is a gas. Each gas is the one written molecule, though some would condense or form dimers, as those of Al and Ga do strongly. Plane-wave PAW DFT, with no zero-point terms. Learned potentials proposed the structures, r²SCAN+rVV10 converged them, and any other method is a single point on those. RPBE has no dispersion term, so can put a state that dispersion binds, as it does a large adsorbed molecule, far too high. This sort missed our check against the temperatures at which chlorosilanes and TiCl₄ begin to etch fluoride powders, which tests only an order. Over 17 cases, the energy of an atom's whole removal from one flat face in r²SCAN+rVV10 put 28 of 38 like pairs (74%) in the measured order, where the mark was 75% and chance gives 50%. Those cases rest on seven slabs, and no other ligand or sort of surface was tested. With two or more ligands on the atom, one search alone can miss a far lower form. "], "members": [{"member": "amorphous Al₂O₃ with 7.2 F per nm²", "note": "[surface] + 2 Al(CH₃)₃ → [vacancy] + 3 AlF(CH₃)₂. The whole face can rebuild to a lower form. Its own record lists a doubt.", "r²SCAN+rVV10": 2.78, "HSE06-D3(BJ)": 2.67, "rev-vdW-DF2": 2.18, "RPBE": 1.18, "ωB97M-V": 2.6}, {"member": "fluorinated α-Al₂O₃(0001), with 10.2 F per nm²", "note": "[surface] + 2 Al(CH₃)₃ → [vacancy] + 3 AlF(CH₃)₂. It starts from a rebuilt surface, 0.97 eV below the prepared one in r²SCAN+rVV10, in which the Al atom has moved 5.5 Å and has 3 F and 3 O as neighbours. Its own record lists a doubt.", "r²SCAN+rVV10": 3.92, "HSE06-D3(BJ)": 3.75, "rev-vdW-DF2": 3.31, "RPBE": 2.29, "ωB97M-V": 3.74}, {"member": "fluorinated α-Al₂O₃(0001), with 15.3 F per nm²", "note": "[surface] + 2 Al(CH₃)₃ → [vacancy] + 3 AlF(CH₃)₂. Its own record lists a doubt.", "r²SCAN+rVV10": 4.32, "HSE06-D3(BJ)": 4.06, "rev-vdW-DF2": 3.43, "RPBE": 1.87, "ωB97M-V": 4.11}], "agreement": {"margin": 0.03, "all methods but RPBE": {"on_each_member's_sign": {"agree": 3, "disagree": 0}, "on_each_pair's_order": {"agree": 3, "disagree": 0}}, "all methods": {"on_each_member's_sign": {"agree": 3, "disagree": 0}, "on_each_pair's_order": {"agree": 2, "disagree": 1}}, "HSE06-D3(BJ) against r²SCAN+rVV10": {"on_each_member's_sign": {"agree": 3, "disagree": 0}, "on_each_pair's_order": {"agree": 3, "disagree": 0}, "mean_difference": -0.18, "mean_absolute_difference_as_percent_of_the_mean_size": 4.9, "mean_absolute_difference_in_changes_between_members_as_percent_of_their_mean_size": 9.7}, "rev-vdW-DF2 against r²SCAN+rVV10": {"on_each_member's_sign": {"agree": 3, "disagree": 0}, "on_each_pair's_order": {"agree": 3, "disagree": 0}, "mean_difference": -0.7, "mean_absolute_difference_as_percent_of_the_mean_size": 19.1, "mean_absolute_difference_in_changes_between_members_as_percent_of_their_mean_size": 18.8}, "ωB97M-V against r²SCAN+rVV10": {"on_each_member's_sign": {"agree": 3, "disagree": 0}, "on_each_pair's_order": {"agree": 3, "disagree": 0}, "mean_difference": -0.19, "mean_absolute_difference_as_percent_of_the_mean_size": 5.2, "mean_absolute_difference_in_changes_between_members_as_percent_of_their_mean_size": 1.9}, "RPBE against r²SCAN+rVV10": {"on_each_member's_sign": {"agree": 3, "disagree": 0}, "on_each_pair's_order": {"agree": 2, "disagree": 1}, "mean_difference": -1.89, "mean_absolute_difference_as_percent_of_the_mean_size": 51.5, "mean_absolute_difference_in_changes_between_members_as_percent_of_their_mean_size": 55.2}}}]}